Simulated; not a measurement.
{"formula": "Cs2LaAcO4", "space_group": "P2/m", "property": "effective masses", "method": {"name": "r²SCAN without spin–orbit coupling or phonons, as the bare bands' conductivity masses, averaged over each edge's carriers at 300 K", "program": "The DFT code and BoltzTraP2 26.3.1", "known_error": "In our tests against HSE06 with spin–orbit coupling, r²SCAN's mean masses were 8% off for the electrons of 12 semiconductors and 13% off for the holes of nine, which were mostly too light."}, "notes": ["A carrier's mass is the harmonic mean over directions.", "The distance to the next band is the least at one k-point, among the states within 0.1 eV of the edge.", "Spin–orbit coupling on its heavy atoms can change the masses markedly.", "Coordinates of k are in the reciprocal axes of the conventional cell.", "The remaining notes are on the crystal's structure and ground state.", "The gap in r²SCAN is typically 20 to 30% too narrow, by our tests.", "With spin–orbit coupling a gap in r²SCAN is usually too narrow, so it needn't be nearer the real one than the gap without."], "values": {"electron_mass_mₑ": 0.57, "electron_masses_by_direction_mₑ": {"at 15° from a": 0.44, "along b": 0.61, "at 15° from the normal to the ab plane": 0.73}, "electron_density_of_states_mass_mₑ": 0.61, "effective_density_of_conduction_states_at_300_K_per_cm3": 1.2e+19, "conduction_bottom_at": "zone-boundary point k = (0.5, 0.5, −0.5)", "distance_to_the_next_conduction_band_eV": 0.15, "hole_mass_mₑ": 1.3, "hole_masses_by_direction_mₑ": {"along b": 1.1, "at 12° from the normal to the bc plane": 1.1, "at 12° from c": 2.3}, "hole_density_of_states_mass_mₑ": 2.1, "effective_density_of_valence_states_at_300_K_per_cm3": 7.5e+19, "valence_top_at": "zone-boundary point k = (0.5, 0.5, −0.5)", "distance_to_the_next_valence_band_eV": 0.0}, "structure": {"cell": {"a": 6.643, "b": 3.836, "c": 7.27, "beta": 107.74}, "sites": [["Cs", "1a", 0, 0, 0], ["Cs", "1e", 0.5, 0.5, 0], ["La", "1f", 0, 0.5, 0.5], ["Ac", "1g", 0.5, 0, 0.5], ["O", "2m", 0.2178, 0, 0.6721], ["O", "2n", 0.2681, 0.5, 0.3264]], "relaxed_in": "r²SCAN", "starting_structure": "a calculated one from the Alexandria database"}, "ground_state": {"method": "r²SCAN", "program": "dft", "energy_above_hull_meV_per_atom": 8, "magnetic_order": "none"}, "run_times": {"this_property": ["r²SCAN single point with band energies (8 atoms, 54 k-points, bands at 91 k-points): 15 s on 4 vCPUs (Intel Xeon).", "r²SCAN single point with band energies, 4 runs (8 atoms, 54 k-points): from 10 s to 28 s (both of those: bands at 320 k-points) on 16 vCPUs (Intel Xeon), summing to 76 s.", "BoltzTraP2, band interpolation and Boltzmann transport (8 atoms, 8 bands, 596 irreducible k-points): 9 s on 4 vCPUs (AMD EPYC).", "Together these used 22 vCPU-minutes."]}}